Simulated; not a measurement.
{"formula": "AgIBr4", "space_group": "C2/c", "property": "electric field gradients and quadrupole couplings", "method": {"name": "r²SCAN+rVV10", "program": "dft", "known_error": "In our tests on 74 crystals, 83 quadrupole couplings of various elements lay typically 10% from the measured ones, and within 25% four times in five, though small ones can be far off."}, "notes": ["The gradients are for atoms at rest. Vzz is the tensor's principal value of largest size. A coupling is the size of eQVzz/h, for the isotope's tabulated quadrupole moment Q (Stone, IAEA, INDC(NDS)-0833, 2021). A site's number counts its element's sites in the structure's order.", "Spin–orbit coupling is left out, which can move the gradients at and beside I. In our tests it moved some heavy elements' by next to nothing, and Bi's in Bi₂Se₃ by over half.", "The remaining notes are on the crystal's structure and ground state.", "r²SCAN+rVV10 puts Cu's and Ag's filled d levels too high, so such a compound's gap is typically 1 to 2 eV too narrow, and can close."], "values": {"sites": {"Ag": {"Vzz_1e21_V_per_m2": -4.12, "asymmetry": 0.25}, "I": {"Vzz_1e21_V_per_m2": -155, "asymmetry": 0.01, "isotope": "127I", "quadrupole_coupling_size_MHz": 2575, "highest_NQR_line_MHz": 772}, "Br1": {"Vzz_1e21_V_per_m2": 46.9, "asymmetry": 0.4, "Vzz_axis": "towards a neighbouring I", "isotope": "79Br", "quadrupole_coupling_size_MHz": 350, "highest_NQR_line_MHz": 180}, "Br2": {"Vzz_1e21_V_per_m2": 47.1, "asymmetry": 0.46, "Vzz_axis": "towards a neighbouring I", "isotope": "79Br", "quadrupole_coupling_size_MHz": 352, "highest_NQR_line_MHz": 182}}}, "structure": {"cell": {"a": 7.306, "b": 14.763, "c": 7.266, "beta": 88.84}, "sites": [["Ag", "4e", 0, 0.253, 0.25], ["I", "4e", 0, 0.8749, 0.25], ["Br", "8f", 0.1929, 0.125, 0.0639], ["Br", "8f", 0.1827, 0.3757, 0.4501]], "relaxed_in": "r²SCAN+rVV10", "starting_structure": "a calculated one from the Alexandria database"}, "ground_state": {"method": "r²SCAN+rVV10", "program": "dft", "energy_above_hull_meV_per_atom": 20, "magnetic_order": "none"}, "notes_on_the_results": {"notes": ["By Löwdin's projections, Br1's p orbital along the axis of Vzz holds 1.48 electrons, and the two across it 1.92 each on average; Br2's p orbital along the axis of Vzz holds 1.48 electrons, and the two across it 1.92 each on average. These counts move charge from anions to cations, so they compare only between sites with like neighbours, and to about 0.03 electron. In our tests such counts followed large changes of a gradient, but not always those of about 10%.", "The remaining notes are on the crystal's structure and ground state.", "Another structure of this formula, one built by analogy with a form of AgAuCl₄, in space group C2/c too but with its atoms arranged differently, lies 14 meV per atom below the crystal."]}, "run_times": {"this_property": ["r²SCAN+rVV10 single point with electric field gradients (12 atoms, 96 k-points): 11 s on 16 vCPUs (AMD EPYC).", "r²SCAN+rVV10 single point (12 atoms, 96 k-points): 12 s on 16 vCPUs (AMD EPYC).", "Together these used 6.1 vCPU-minutes."]}}